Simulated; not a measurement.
{"formula": "Tl5Nb2S4Br9", "space_group": "Immm", "property": "infrared spectrum", "method": {"name": "r²SCAN+rVV10, from the harmonic vibrations at Γ and the Born charges, with the response to a field in r²SCAN", "program": "dft", "known_error": "In our tests of r²SCAN on 200 measured infrared and Raman lines of 41 crystals, half of the frequencies were within 1.6% and nine in ten within 7%, soft ones worst, but no intensity was compared with a measurement."}, "notes": ["By symmetry, the optical modes are 9Ag + 5B1g + 6B2g + 7B3g, seen in Raman spectra alone; 9B1u + 9B2u + 8B3u, seen in infrared spectra alone; and 4Au, seen in neither.", "Only a few kinds of bond are examined in naming a mode's motion, so it may also stretch others.", "The lines are at their harmonic, transverse frequencies, and a negative one is imaginary. Stability away from Γ wasn't calculated. Intensities are areas, averaged over directions and for a mole of the formula as it's written. A relative one has the largest as 100, and is null where symmetry forbids the line. Brackets give the direction of the field that is absorbed. Only the main shares of the kinetic energy are given.", "The values leave out spin–orbit coupling.", "The remaining notes are on the crystal's structure and ground state.", "The gap in r²SCAN+rVV10 is typically 20 to 30% too narrow, by our tests."], "caution": "Some of these results are doubtful; see the notes after them.", "structure": {"cell": {"a": 7.139, "b": 10.101, "c": 15.888}, "sites": [["Tl", "2a", 0, 0, 0], ["Tl", "8l", 0, 0.282, 0.3364], ["Nb", "4j", 0.5, 0, 0.4098], ["S", "8n", 0.2496, 0.4003, 0], ["Br", "2b", 0, 0.5, 0.5], ["Br", "8l", 0, 0.2342, 0.1353], ["Br", "8m", 0.2494, 0, 0.2839]], "relaxed_in": "r²SCAN+rVV10", "starting_structure": "a calculated one from the Materials Project"}, "values": {"infrared_active_lines": 26, "strongest_line_cm-1": 56, "its_intensity_km_per_mol": 202, "total_intensity_km_per_mol": 1509, "highest_polar_longitudinal_frequency_cm-1": 579, "lines": [{"frequency_cm-1": -19, "symmetry": "B3u (∥ a)", "relative_intensity": 19, "raman_active": false, "kinetic_energy": "Tl 62%, Br 38%"}, {"frequency_cm-1": 4, "symmetry": "B3u (∥ a)", "relative_intensity": 0, "raman_active": false, "kinetic_energy": "Br 68%, Tl 25%"}, {"frequency_cm-1": 26, "symmetry": "B1g", "relative_intensity": null, "raman_active": true, "kinetic_energy": "Br 83%"}, {"frequency_cm-1": 26, "symmetry": "Au", "relative_intensity": null, "raman_active": false, "kinetic_energy": "Tl 100%"}, {"frequency_cm-1": 27, "symmetry": "B2u (∥ b)", "relative_intensity": 5, "raman_active": false, "kinetic_energy": "Tl 55%, Br 24%"}, {"frequency_cm-1": 30, "symmetry": "B3g", "relative_intensity": null, "raman_active": true, "kinetic_energy": "Tl 100%"}, {"frequency_cm-1": 30, "symmetry": "B1g", "relative_intensity": null, "raman_active": true, "kinetic_energy": "Tl 98%"}, {"frequency_cm-1": 33, "symmetry": "B3u (∥ a)", "relative_intensity": 57, "raman_active": false, "kinetic_energy": "Tl 61%, Br 25%"}, {"frequency_cm-1": 35, "symmetry": "B2u (∥ b)", "relative_intensity": 25, "raman_active": false, "kinetic_energy": "Tl 82%"}, {"frequency_cm-1": 36, "symmetry": "Ag", "relative_intensity": null, "raman_active": true, "kinetic_energy": "Tl 99%"}, {"frequency_cm-1": 38, "symmetry": "B2g", "relative_intensity": null, "raman_active": true, "kinetic_energy": "Tl 99%"}, {"frequency_cm-1": 39, "symmetry": "B2g", "relative_intensity": null, "raman_active": true, "kinetic_energy": "Br 86%"}, {"frequency_cm-1": 40, "symmetry": "B1u (∥ c)", "relative_intensity": 2, "raman_active": false, "kinetic_energy": "Tl 84%"}, {"frequency_cm-1": 42, "symmetry": "B3g", "relative_intensity": null, "raman_active": true, "kinetic_energy": "Tl 98%"}, {"frequency_cm-1": 49, "symmetry": "B1u (∥ c)", "relative_intensity": 0, "raman_active": false, "kinetic_energy": "Tl 96%"}, {"frequency_cm-1": 52, "symmetry": "Ag", "relative_intensity": null, "raman_active": true, "kinetic_energy": "Tl 98%"}, {"frequency_cm-1": 53, "symmetry": "B2u (∥ b)", "relative_intensity": 2, "raman_active": false, "kinetic_energy": "Br 52%, Tl 43%"}, {"frequency_cm-1": 56, "symmetry": "B1u (∥ c)", "relative_intensity": 100, "raman_active": false, "kinetic_energy": "Tl 46%, Br 46%"}, {"frequency_cm-1": 61, "symmetry": "B2u (∥ b)", "relative_intensity": 91, "raman_active": false, "kinetic_energy": "Tl 56%, Br 43%"}, {"frequency_cm-1": 64, "symmetry": "B3u (∥ a)", "relative_intensity": 10, "raman_active": false, "kinetic_energy": "Br 94%"}, {"frequency_cm-1": 68, "symmetry": "B1u (∥ c)", "relative_intensity": 0, "raman_active": false, "kinetic_energy": "Br 76%, Tl 15%"}, {"frequency_cm-1": 68, "symmetry": "Au", "relative_intensity": null, "raman_active": false, "kinetic_energy": "Br 100%"}, {"frequency_cm-1": 69, "symmetry": "B3g", "relative_intensity": null, "raman_active": true, "kinetic_energy": "Br 88%"}, {"frequency_cm-1": 75, "symmetry": "B2u (∥ b)", "relative_intensity": 26, "raman_active": false, "kinetic_energy": "Br 80%"}, {"frequency_cm-1": 79, "symmetry": "B2g", "relative_intensity": null, "raman_active": true, "kinetic_energy": "Br 98%"}, {"frequency_cm-1": 96, "symmetry": "Ag", "relative_intensity": null, "raman_active": true, "kinetic_energy": "Br 99%"}, {"frequency_cm-1": 104, "symmetry": "B1u (∥ c)", "relative_intensity": 10, "raman_active": false, "kinetic_energy": "Br 94%"}, {"frequency_cm-1": 106, "symmetry": "B1g", "relative_intensity": null, "raman_active": true, "kinetic_energy": "Br 88%"}, {"frequency_cm-1": 106, "symmetry": "B3g", "relative_intensity": null, "raman_active": true, "kinetic_energy": "Br 59%, Nb 23%, S 17%"}, {"frequency_cm-1": 109, "symmetry": "Ag", "relative_intensity": null, "raman_active": true, "kinetic_energy": "Br 96%"}, {"frequency_cm-1": 110, "symmetry": "B3u (∥ a)", "relative_intensity": 4, "raman_active": false, "kinetic_energy": "Br 74%"}, {"frequency_cm-1": 111, "symmetry": "Au", "relative_intensity": null, "raman_active": false, "kinetic_energy": "Br 100%"}, {"frequency_cm-1": 127, "symmetry": "B1u (∥ c)", "relative_intensity": 16, "raman_active": false, "kinetic_energy": "Br 91%"}, {"frequency_cm-1": 128, "symmetry": "B2u (∥ b)", "relative_intensity": 5, "raman_active": false, "kinetic_energy": "Br 83%"}, {"frequency_cm-1": 130, "symmetry": "Ag", "relative_intensity": null, "raman_active": true, "kinetic_energy": "Br 99%"}, {"frequency_cm-1": 133, "symmetry": "B2g", "relative_intensity": null, "raman_active": true, "kinetic_energy": "Br 86%"}, {"frequency_cm-1": 135, "symmetry": "B3g", "relative_intensity": null, "raman_active": true, "kinetic_energy": "Br 80%"}, {"frequency_cm-1": 142, "symmetry": "B3g", "relative_intensity": null, "raman_active": true, "kinetic_energy": "Br 71%, S 17%"}, {"frequency_cm-1": 144, "symmetry": "B1g", "relative_intensity": null, "raman_active": true, "kinetic_energy": "S 73%, Br 26%"}, {"frequency_cm-1": 146, "symmetry": "B1u (∥ c)", "relative_intensity": 12, "raman_active": false, "kinetic_energy": "Br 88%"}, {"frequency_cm-1": 153, "symmetry": "B2u (∥ b)", "relative_intensity": 78, "raman_active": false, "kinetic_energy": "Nb 43%, Br 40%, S 16%"}, {"frequency_cm-1": 161, "symmetry": "B3u (∥ a)", "relative_intensity": 22, "raman_active": false, "kinetic_energy": "Br 67%, S 20%"}, {"frequency_cm-1": 164, "symmetry": "Ag", "relative_intensity": null, "raman_active": true, "kinetic_energy": "Br 91%"}, {"frequency_cm-1": 167, "symmetry": "B2g", "relative_intensity": null, "raman_active": true, "kinetic_energy": "S 50%, Br 28%, Nb 22%"}, {"frequency_cm-1": 170, "symmetry": "B2u (∥ b)", "relative_intensity": 7, "raman_active": false, "kinetic_energy": "S 71%, Br 28%"}, {"frequency_cm-1": 193, "symmetry": "B1u (∥ c)", "relative_intensity": 70, "raman_active": false, "kinetic_energy": "Br 58%, S 22%, Nb 20%"}, {"frequency_cm-1": 227, "symmetry": "Au", "relative_intensity": null, "raman_active": false, "kinetic_energy": "S 99%", "motion": "turns S₂ groups"}, {"frequency_cm-1": 256, "symmetry": "Ag", "relative_intensity": null, "raman_active": true, "kinetic_energy": "S 49%, Nb 38%"}, {"frequency_cm-1": 288, "symmetry": "B1g", "relative_intensity": null, "raman_active": true, "kinetic_energy": "S 100%", "motion": "turns S₂ groups"}, {"frequency_cm-1": 301, "symmetry": "B1u (∥ c)", "relative_intensity": 51, "raman_active": false, "kinetic_energy": "S 53%, Nb 47%", "motion": "stretches Nb–S"}, {"frequency_cm-1": 302, "symmetry": "B3g", "relative_intensity": null, "raman_active": true, "kinetic_energy": "S 53%, Nb 46%", "motion": "stretches Nb–S"}, {"frequency_cm-1": 310, "symmetry": "B2g", "relative_intensity": null, "raman_active": true, "kinetic_energy": "Nb 64%, S 35%", "motion": "stretches Nb–S"}, {"frequency_cm-1": 327, "symmetry": "Ag", "relative_intensity": null, "raman_active": true, "kinetic_energy": "Nb 53%, S 47%", "motion": "stretches Nb–S"}, {"frequency_cm-1": 339, "symmetry": "B2u (∥ b)", "relative_intensity": 38, "raman_active": false, "kinetic_energy": "S 78%, Nb 22%", "motion": "turns S₂ groups"}, {"frequency_cm-1": 349, "symmetry": "B3u (∥ a)", "relative_intensity": 45, "raman_active": false, "kinetic_energy": "Nb 51%, S 49%", "motion": "stretches Nb–S"}, {"frequency_cm-1": 577, "symmetry": "B3u (∥ a)", "relative_intensity": 52, "raman_active": false, "kinetic_energy": "S 99%", "motion": "stretches S–S"}, {"frequency_cm-1": 588, "symmetry": "Ag", "relative_intensity": null, "raman_active": true, "kinetic_energy": "S 99%", "motion": "stretches S–S"}]}, "ground_state": {"method": "r²SCAN+rVV10", "program": "dft", "energy_above_hull_meV_per_atom": 4, "magnetic_order": "none"}, "notes_on_the_results": {"notes": ["The second strongest line, at 61 cm⁻¹, is 91% as strong as the strongest, so a small error could make them change places.", "The Born charges, as means over directions and each element's atoms, are 2.03 for Tl, 2.16 for Nb, −0.29 for S and −1.48 for Br. A line's dipole needn't follow from the mean Born charges, since their principal values run from 1.51 to 2.94 for Tl, from −0.92 to 0.27 for S and from −2.13 to −0.92 for Br.", "The lowest vibration at Γ, at 19i cm⁻¹, is too near zero to tell whether the crystal would distort."]}, "run_times": {"this_property": ["r²SCAN+rVV10 finite-difference Γ-point phonons with their ground state (20 atoms, 32 k-points): 3.1 min on 16 vCPUs (Intel Xeon).", "r²SCAN DFPT permittivity and Born charges with their ground state (20 atoms, 32 k-points, further k-points of its own for the field's response): 24 s on 16 vCPUs (AMD EPYC).", "Together these used 56 vCPU-minutes."]}}